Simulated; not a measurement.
{"formula": "As2O3", "space_group": "P4_2/n", "property": "refractive index and optical absorption", "method": {"name": "r²SCAN+rVV10 by independent particles, moved to HSE06's gap, without excitons, local fields, phonons or spin–orbit coupling", "program": "dft", "known_error": "In our tests on 54 crystals with direct gaps over 1.2 eV, it missed the refractive index measured below the gap by 3% on average, while Abbe numbers were about a quarter too high, and absorption near the edge was often only half the measured."}, "notes": ["Local fields would lower the index and the absorption most for light polarised perpendicular to its layers. In our tests on four layered semiconductors, that index less the one within the layers was 0.2 to 0.6 too high, so a large birefringence may be half the real one, and a small one many times too small or of the wrong sign.", "Coordinates of k are in the reciprocal axes of the conventional cell.", "The remaining notes are on the crystal's structure and ground state.", "The gap in r²SCAN+rVV10 is typically 20 to 30% too narrow, by our tests."], "caution": "The crystal's structure or ground state is in some doubt; see the notes after the results.", "values": {"refractive_index_at_long_wavelengths": 1.88, "electronic_permittivity": 3.54, "refractive_index_at_589_nm": 1.93, "refractive_index_at_589_nm_by_polarisation": {"across c": 1.97, "along c": 1.83}, "birefringence_at_long_wavelengths": 0.129, "birefringence_at_589_nm": 0.145, "abbe_number": 28, "onset_of_direct_absorption_at_1_per_μm_eV": 4.84, "onset_above_band_gap_eV": 0.14, "onset_of_direct_absorption_at_10_per_μm_eV": 5.19, "direct_absorption_at_589_nm_per_μm": 0, "efficiency_of_an_ideal_solar_cell_0.5_μm_thick_by_direct_absorption_percent": 0.0}, "measured": ["Measured on As2O3 (phase not stated): refractive index 1.93 (at 589 nm, 6-coordinate polymorph).", "Measured on As2O3 (claudetite): refractive index 1.92 (biaxial crystal).", "Measured on As2O3 (phase not stated): refractive index 1.755 (single crystal, at 589 nm).", "Measured on As2O3 (claudetite): refractive index 1.92 (at 589 nm, anisotropic crystal).", "Measured on As2O3 (cubic (arsenolite), Fd-3m): refractive index 1.755 (single crystal, at 589 nm).", "Measured on As2O3 (phase not stated): refractive index 1.755 (at 589 nm, 3-coordinate polymorph).", "Measured on As2O3 (isotropic, octahedral form, Fd-3m): refractive index 1.755 (at 589 nm, made by sublimation).", "Measured on As2O3 (claudetite, P21/c): size of the birefringence 0.14 (greatest minus least index)."], "structure": {"origin_choice": 2, "cell": {"a": 6.888, "c": 7.193}, "sites": [["As", "8g", 0.0171, 0.7129, 0.1196], ["O", "4e", 0.75, 0.25, 0.2765], ["O", "8g", 0.0587, 0.4051, 0.6682]], "relaxed_in": "r²SCAN+rVV10", "starting_structure": "a calculated one from the Alexandria database"}, "ground_state": {"method": "r²SCAN+rVV10", "program": "dft", "energy_above_hull_meV_per_atom": 43, "magnetic_order": "none"}, "notes_on_the_results": {"notes": ["Every transition is moved up by 0.89 eV, which makes the least direct gap 4.72 eV, as in HSE06. That is also its band gap, to within 0.02 eV.", "The transition across r²SCAN+rVV10's least direct gap, at a point near k = (0, 0, 0.42), is weak: its Kane energy 2|p|²/m is 0.13 eV, as a mean over polarisations (0.00 across c and 0.38 along c). The first transition at that point whose mean Kane energy is 1 eV or more lies 0.75 eV higher.", "Some polarisation reaches 1 per μm at 4.77 eV, and at 4.85 eV all of them do, a spread of 0.08 eV. By axis, it is first reached at 4.85 eV across c and 4.77 eV along c.", "Up to 12 eV, the mean ε₂, smoothed by 0.1 eV, has peaks of 5.1 at 5.8 eV and 4.8 at 7.1 eV.", "The onsets share the error of HSE06's gap. In our tests on crystals other than halides to which it gave 4 to 6 eV, HSE06 missed 14 measured band gaps by 0.4 eV on average, nearly always too narrow, and 28 edges of absorption by as much, either way.", "The remaining notes are on the crystal's structure and ground state.", "The crystal's relaxation moved far from the starting structure.", "The crystal lies 43 meV per atom above another structure of this formula, a measured one (COD 9009693) in space group P2_1/c."]}, "run_times": {"this_property": ["HSE06 single point with band energies (20 atoms, 3×3×3 k-mesh, bands at 7 k-points): 38 s on 16 vCPUs (Intel Xeon).", "r²SCAN+rVV10 single point with independent-particle optics (20 atoms, 48 k-points, 165 bands, k·p interpolation between the k-points): 1.9 min on 4 vCPUs (Intel Xeon).", "r²SCAN+rVV10 single point with independent-particle optics (20 atoms, 48 k-points, 1 k-point for the optics, 38 empty bands): 48 s on 4 vCPUs (Intel Xeon).", "Together these used 21 vCPU-minutes."]}}